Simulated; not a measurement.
{"formula": "Li2C6H4O8S2·2H2O", "space_group": "P-1", "property": "large polarons", "method": {"name": "r²SCAN+rVV10, by Fröhlich's model and Feynman's solution of it, from the band masses, the Born charges and the vibrations at Γ, with the response to a field in r²SCAN", "program": "dft", "known_error": "In our tests on six simple semiconductors and halides, the electrons' coupling lay within 20% of the value that follows from measurements in five (listed by Devreese, arXiv:cond-mat/0004497) and was half of it in CuCl (whose measured phonon we took from memory), and holes, edges of d or f bands and compounds of Pb, Bi or Po weren't tested."}, "notes": ["Masses are in electron masses, at the polar phonons' energy from each band edge, and α is the Fröhlich coupling. The model leaves out short-range forces, which can trap a carrier whatever its α.", "Here k is in the reciprocal vectors of the cell that is given.", "The remaining notes are on the crystal's structure and ground state.", "The gap in r²SCAN+rVV10 is typically 20 to 30% too narrow, by our tests."], "caution": "Some of these results are doubtful; see the notes after them.", "structure": {"cell": {"a": 4.686, "b": 7.057, "c": 8.341, "alpha": 92.62, "beta": 95.51, "gamma": 101.29}, "sites": [["Li", "2i", 0.1804, 0.3529, 0.4726], ["H", "2i", 0.0032, 0.0753, 0.2818], ["H", "2i", 0.2344, 0.9757, 0.6078], ["H", "2i", 0.3348, 0.8078, 0.9541], ["H", "2i", 0.3718, 0.7324, 0.6853], ["C", "2i", 0.4065, 0.6729, 0.9729], ["C", "2i", 0.4048, 0.5984, 0.1241], ["C", "2i", 0.5022, 0.5744, 0.8471], ["O", "2i", 0.11, 0.8623, 0.6471], ["O", "2i", 0.0796, 0.5903, 0.3586], ["O", "2i", 0.1892, 0.8893, 0.2162], ["O", "2i", 0.4387, 0.2068, 0.5987], ["O", "2i", 0.5074, 0.641, 0.6972], ["S", "2i", 0.298, 0.7291, 0.2853]], "relaxed_in": "r²SCAN+rVV10", "starting_structure": "a measured one from the Crystallography Open Database"}, "values": {"electron_frohlich_coupling": 6.11, "electron_polaron_binding_meV": null, "electron_polaron_mass_m_e": null, "hole_frohlich_coupling": 7.98, "hole_polaron_binding_meV": null, "hole_polaron_mass_m_e": null, "mean_longitudinal_polar_phonon_meV": 77}, "ground_state": {"method": "r²SCAN+rVV10", "program": "dft", "energy_above_hull_meV_per_atom": 126, "magnetic_order": "none"}, "notes_on_the_results": {"notes": ["ε∞ is 2.64 and ε₀ is 4.45, and 1/ε∞ − 1/ε₀, as a mean over directions, is 0.155. The longitudinal polar modes that screen most lie between 34 and 182 meV. One mean stands for them only roughly.", "Electrons, at the zone-boundary point k = (0, 0.5, 0): the conductivity mass is 5.3, and α uses ⟨√m⟩² = 8.0. Summed over the polar modes, α is 6.11, and with a mean phonon of 78 meV the length √(ħ/2mω) is 2.5 Å. The polaron is bound by 532 meV, and its mass is 81. With the band's anisotropy, the coupling is taken to add to the polaron's mass as α = 7.07 would in a round band. By direction and band, the masses run from about 3.4 to 70 or more, so one mass stands for them only roughly. The polaron's binding and mass count as no value, since so strongly coupled a carrier may well trap itself and hop, which a large polaron's model doesn't describe.", "Holes, at the zone-boundary point k = (0, 0, 0.5): the conductivity mass is 7.4, and α uses ⟨√m⟩² = 13. Summed over the polar modes, α is 7.98, and with a mean phonon of 77 meV the length √(ħ/2mω) is 2.0 Å. The polaron is bound by 742 meV, and its mass is 900. With the band's anisotropy, the coupling is taken to add to the polaron's mass as α = 10.16 would in a round band. By direction and band, the masses run from about 3.6 to 290 or more, so one mass stands for them only roughly. The polaron's binding and mass count as no value, since so strongly coupled a carrier may well trap itself and hop, which a large polaron's model doesn't describe."]}, "run_times": {"this_property": ["r²SCAN+rVV10 finite-difference Γ-point phonons with their ground state (28 atoms, 40 k-points): 4.5 min on 16 vCPUs (AMD EPYC).", "r²SCAN DFPT permittivity and Born charges with their ground state (28 atoms, 40 k-points, further k-points of its own for the field's response): 17 s on 16 vCPUs (AMD EPYC).", "r²SCAN+rVV10 single point with band energies, 2 runs (28 atoms, 40 k-points, bands at 189 k-points): 11 to 14 s each on 16 vCPUs (AMD EPYC).", "Together these used 83 vCPU-minutes."]}}